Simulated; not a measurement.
{"material": "amorphous Al₅₅Hf₃₅Si₁₀ oxide", "nominal_atomic_percent": {"Al": 20.18, "Hf": 12.84, "O": 63.3, "Si": 3.67}, "how_its_cells_were_made": "The learned potential PET-MAD-S 1.6 cooled 6 melts of about 100 atoms (starting temperature 4100 to 4400 K) at 91 to 97 K/ps, with its pressure corrected to DFT's, to 45% of their starting temperature, and then to 300 K in a few ps. VASP, in r²SCAN+rVV10 without spin, then relaxed each glass's atoms and volume at 0 K. Springs kept the hot anions from pairing. So fast a quench leaves more disorder than a real glass has, and the composition may really crystallise or unmix.", "cell": "Number 5 of 6. One cell's values scatter about the glass's.", "atoms_in_the_cell": {"Al": 20, "Hf": 13, "O": 62, "Si": 3}, "structure": {"method": "A learned potential's quench, last relaxed in r²SCAN+rVV10 by our DFT code.", "cubic_cell_side_angstrom": 10.361, "positions_angstrom": {"Al": [[4.3, 2.15, 7.71], [8.63, 5.64, 8.72], [8.53, 8.12, 6.68], [3.49, 0.28, 5.98], [4.32, 0.54, 1.15], [6.47, 3.03, 1.28], [6.77, 5.75, 2.85], [0.57, 7.22, 7.39], [0.47, 0.63, 0.43], [9.86, 4.8, 3.56], [3.99, 5.14, 0.52], [2.84, 0.98, 3.17], [9.43, 9.96, 8.69], [6.1, 4.43, 9.01], [9.36, 3.71, 0.28], [7.2, 1.73, 7.7], [2.13, 6.34, 4.55], [9.17, 2.04, 2.72], [1.23, 6.15, 0.0], [7.62, 3.6, 5.12]], "Hf": [[0.69, 9.59, 5.36], [1.79, 3.23, 1.74], [1.9, 3.5, 5.66], [2.71, 10.0, 8.85], [4.81, 8.42, 3.69], [6.31, 0.72, 4.43], [9.62, 7.68, 3.06], [5.92, 9.51, 8.52], [3.47, 6.5, 7.78], [1.53, 3.38, 8.83], [7.41, 10.31, 1.24], [2.11, 8.24, 1.83], [4.47, 3.56, 3.84]], "O": [[8.79, 3.31, 3.85], [6.48, 6.32, 1.19], [10.32, 4.17, 1.89], [1.8, 9.71, 0.51], [2.92, 1.6, 1.41], [5.89, 1.36, 1.32], [6.15, 2.72, 4.87], [0.39, 2.49, 10.31], [0.65, 6.25, 3.61], [10.21, 8.86, 7.25], [4.45, 0.4, 7.56], [0.61, 2.66, 7.16], [0.44, 7.22, 1.2], [2.99, 6.71, 0.79], [6.53, 8.76, 0.05], [5.4, 3.87, 0.2], [2.3, 0.23, 4.62], [0.75, 0.26, 8.98], [7.11, 5.22, 5.31], [9.28, 8.37, 4.99], [3.59, 4.29, 2.12], [9.17, 10.3, 0.17], [7.94, 4.14, 9.55], [1.8, 7.08, 6.14], [6.86, 7.71, 6.26], [4.8, 6.12, 6.41], [2.27, 2.71, 3.7], [2.39, 4.55, 7.43], [8.19, 8.33, 1.78], [0.76, 9.01, 3.28], [3.54, 2.18, 6.08], [1.57, 6.98, 8.8], [2.26, 4.48, 0.06], [6.87, 0.62, 6.33], [4.82, 9.75, 5.16], [3.12, 4.88, 4.78], [0.38, 1.41, 2.16], [8.45, 6.92, 9.88], [9.34, 6.49, 7.3], [5.82, 3.0, 7.9], [3.62, 9.73, 2.38], [10.02, 0.94, 5.5], [4.06, 8.32, 8.26], [5.66, 6.7, 3.73], [4.53, 5.52, 9.15], [8.04, 0.75, 3.12], [3.0, 7.53, 3.61], [2.96, 2.01, 8.87], [8.34, 2.93, 6.57], [7.95, 9.06, 8.13], [4.37, 10.11, 10.0], [8.52, 5.91, 3.11], [6.7, 0.83, 9.17], [8.95, 1.18, 8.0], [4.52, 1.56, 3.53], [10.29, 4.96, 9.54], [2.17, 9.82, 6.86], [6.17, 9.57, 2.85], [6.2, 4.06, 2.73], [0.31, 4.35, 5.08], [6.92, 5.62, 7.89], [8.23, 2.62, 1.24]], "Si": [[9.62, 1.91, 6.71], [7.42, 7.47, 0.57], [6.41, 6.18, 6.4]]}}, "density": {"method": "The volume that VASP's r²SCAN+rVV10 gave after the learned potential's quench.", "known_error": "It was 4% from the measured density (root mean square) in 45 oxide glasses and dense films.", "g_per_cm3": 5.88}, "thermal_conductivity": {"method": "Calculated by the harmonic theory of Allen and Feldman, in r²SCAN+rVV10 without spin, by our plane-wave PAW DFT code. That relaxed the cell's atoms again at its volume, to 0.003 eV/Å, and found its force constants by perturbation theory, at 500 eV and Γ. They were interpolated to 4×4×4 wavevectors, with the long-ranged forces of the Born charges. A mode's diffusivity sums its couplings to the others by the heat flux, and we gave that sum's delta function a Gaussian's standard deviation of 1.4 meV, which is four spacings of the lower half of the modes. The modes have Bose–Einstein statistics, and the structure is frozen at every temperature. Anharmonicity, the long free paths of sound waves, any electrons' heat and a film's interfaces are left out.", "known_error": "It usually reads low, and it failed its check on films. For about 55 bulk oxide glasses at room temperature, it gave a median 0.8 of the measured value, and 0.65 to 1.1 for eight in ten. About a quarter of those were measured as diffusivities, which we multiplied by our own heat capacities. For 19 oxide and nitride films the median was 0.8 too, but that range was 0.5 to 1.6, and it predicted the changes between one laboratory's films no better than assuming none. In–Zn and In–Ga–Zn oxides read 0.45 to 0.75, and no oxide of Hf or Zr could be checked. Other temperatures are nearly unchecked, and the cold values can be much lower still, as Si₃N₄'s was at 100 K.", "cautions": ["Some of these results are doubtful; see the notes after them."], "at_300_k_w_per_m_k": 0.94, "along_x_y_and_z_at_300_k_w_per_m_k": [0.96, 0.834, 1.03], "by_temperature_w_per_m_k": {"100 K": 0.379, "150 K": 0.576, "200 K": 0.733, "250 K": 0.852, "300 K": 0.94, "400 K": 1.05, "500 K": 1.12, "600 K": 1.16}, "notes_on_the_results": {"cautions": ["In this cell, some interpolated modes away from Γ are imaginary, and are left out."]}}, "dielectric_response": {"method": "Perturbation theory in r²SCAN+rVV10 by our DFT code, on a shifted 2×2×2 mesh, with the ions' part from the harmonic modes at Γ. One soft mode can dominate that part in a cell.", "known_error": "These weren't themselves checked against measurements. In 356 oxide cells both constants were a median 2% above those of a method in VASP, whose static constant erred by about 25% against measured oxides. That one was 1.6 to 1.8 times too high for five of nine films with much La or Zr, and only 0.4 to 0.6 of the four highest measured constants, those of Nb₂O₅, SrTa₂O₆, LaLuO₃ and a bismuth borate.", "electronic_dielectric_constant": 3.43, "static_dielectric_constant": 12.8, "mean_born_charges_e": {"Al": 2.94, "Hf": 4.66, "O": -2.09, "Si": 3.41}}, "run_times": ["r²SCAN+rVV10 relaxation, perturbation theory with a field and Allen–Feldman sums in our DFT code (98 atoms): 467 s on 16 vCPUs (AMD EPYC)."]}